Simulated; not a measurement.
{"formula": "EuCdP2O7", "space_group": "P-1", "property": "plasma frequency and Fermi velocity", "method": {"name": "r²SCAN", "program": "The DFT code and BoltzTraP2 26.3.1", "known_error": "In our tests on 28 metals, its plasma frequencies missed the measured ones by 13% in the median and were mostly too high, most of all in the magnets Fe and FeSn, at 1.7 and 2.6 times the measured."}, "notes": ["BoltzTraP2 interpolated the bands from 1080 irreducible k-points. The sums over the Fermi surface are at 300 K, without spin–orbit coupling. The plasma frequency is Drude's, unscreened. All electrons are taken to have one mean free path λ, which isn't calculated. Correlations that make electrons heavier are left out.", "r²SCAN puts europium's filled 4f states too high, so the real crystal may be a semiconductor, with no Fermi surface.", "These are the figures of the magnetic order that is given, and can change much with that order.", "The remaining notes are on the crystal's structure and ground state.", "r²SCAN can make the volume of a compound of divalent Eu 5% too small.", "r²SCAN can choose the wrong magnetic order in a metal."], "caution": "The crystal's structure or ground state is in some doubt; see the notes after the results.", "structure": {"cell": {"a": 6.816, "b": 6.714, "c": 6.806, "alpha": 66.01, "beta": 83.91, "gamma": 88.78}, "sites": [["Eu", "2i", 0.1284, 0.2947, 0.2366], ["Cd", "2i", 0.3507, 0.7278, 0.3978], ["P", "2i", 0.1407, 0.2275, 0.7341], ["P", "2i", 0.362, 0.8208, 0.8668], ["O", "2i", 0.0191, 0.8475, 0.365], ["O", "2i", 0.0636, 0.3517, 0.8652], ["O", "2i", 0.2394, 0.0175, 0.9007], ["O", "2i", 0.2508, 0.7582, 0.7181], ["O", "2i", 0.3054, 0.351, 0.5514], ["O", "2i", 0.3627, 0.6468, 0.0952], ["O", "2i", 0.4328, 0.0844, 0.2373]], "relaxed_in": "r²SCAN", "starting_structure": "a guess, made by putting other elements into another crystal's structure, and relaxing or resizing it with learned potentials"}, "values": {"plasma_frequency_eV": 0.72, "rms_fermi_velocity_1e5_m_per_s": 1.22, "resistivity_times_mean_free_path_1e-16_ohm_m2": 278, "lowest_plasma_frequency_eV": 0.65, "highest_plasma_frequency_eV": 0.76, "resistivity_times_mean_free_path_along_best_axis_1e-16_ohm_m2": 250, "resistivity_times_mean_free_path_along_worst_axis_1e-16_ohm_m2": 322, "spin_polarisation_of_current_percent": -39}, "ground_state": {"method": "r²SCAN", "program": "dft", "energy_above_hull_meV_per_atom": 1, "magnetic_order": "ferromagnetic", "kind_of_order_is_decided_in_this_method": false}, "notes_on_the_results": {"notes": ["The plasma frequency is 0.76 eV at 23° from the normal to the ab plane, 0.74 at 19° from a and 0.65 at 20° from b, with a root mean square of 0.72.", "The resistivity times λ is 250 × 10⁻¹⁶ Ω m² at 8° from the normal to the ab plane, 271 at 11° from a and 322 at 14° from b, with a harmonic mean of 278.", "The mean plasma frequency is 0.39 eV for the majority spin and 0.60 eV for the minority spin, which add in squares. In these sums the two spins have 0.16 and 0.01 states per eV and atom, with root-mean-square velocities of 0.70 and 3.89 × 10⁵ m/s. With one relaxation time, the current's spin polarisation is 39%, in favour of the minority spin.", "The remaining notes are on the crystal's structure and ground state.", "Going by its formulas, the lowest mixture of competing phases holds more trivalent Eu than the crystal does. r²SCAN binds that ion too weakly, and so puts the crystal too low against that mixture.", "The magnetic order is undecided, since the lowest states are too close to rank with confidence.", "r²SCAN puts europium's filled 4f states too high, which often closes a gap, and then makes its magnetic order unreliable. In that functional the crystal's electrons nearly fill whole bands, so the real one may well be a semiconductor."]}, "run_times": {"this_property": ["r²SCAN single point with band energies, 5 runs (22 atoms, 336 k-points, spin-polarised): from 52 s (bands at 320 k-points) to 4.0 min (bands at 1,080 k-points) on 16 vCPUs, summing to 13 min.", "BoltzTraP2, band interpolation and Boltzmann transport, 3 runs (22 atoms, 16 bands): from 5 s (158 irreducible k-points) to 10 s (1,080 irreducible k-points) on 4 vCPUs (AMD EPYC), summing to 20 s.", "Together these used 3.5 vCPU-hours."]}}